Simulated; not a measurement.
{"formula": "TlHgCl3", "space_group": "Pnma", "property": "Seebeck coefficient against doping and temperature", "of": {"carriers": "holes"}, "method": {"name": "Boltzmann equation at a constant relaxation time, on HSE06's bands with spin–orbit coupling, as our own script fitted them to its levels and r²SCAN's", "program": "The DFT code and BoltzTraP2 26.3.1", "known_error": "In our only tests with gaps over 1 eV in r²SCAN, on three oxides and TiCoSb, whose gaps reach 2.2 eV, it fell short of all 14 measured coefficients, typically by a third. Our checks add no k-points between the lines that a note describes, so a value can occasionally be off by several times what they show, above all where many bands cross near an edge, as in a supercell."}, "notes": ["Each mass is that of one parabolic band with as many holes and the same conductivity or Seebeck coefficient.", "The values without an axis are for grains of all orientations side by side.", "While one sign of carrier conducts, the coefficient depends on how the relaxation time changes with energy, and not on its length. The second set of values has scattering in proportion to the density of states, which in doped crystals missed measurements by more, nearly always falling short, and sometimes had the wrong sign.", "The highest power factor is sought among the dopings of 10¹⁷ to 10²¹ per cm³ that give the coefficient the carriers' own sign, and leave the Fermi level within 0.5 eV of the gap.", "Doping only moves the Fermi level in the static crystal's bands, which is crude at 10²¹ per cm³. Phonon drag and polarons are left out, and whether the crystal can be so doped or so heated isn't calculated.", "The remaining notes are on the crystal's structure and ground state.", "Without spin–orbit coupling, the gap in r²SCAN+rVV10 of a halide of Tl or Pb is typically about 10% too narrow."], "values": {"net_doping_per_cm3": [1e+18, 1e+19, 1e+20, 1e+21], "seebeck_coefficient_microvolt_per_K": {"300 K": [615, 416, 220, 62], "600 K": [688, 490, 293, 111], "900 K": [728, 529, 332, 139]}, "seebeck_coefficient_with_scattering_by_density_of_states_microvolt_per_K": {"300 K": [598, 399, 202, 20], "600 K": [655, 456, 258, 67], "900 K": [690, 492, 294, 100]}, "seebeck_coefficient_by_axis_microvolt_per_K": {"a": {"300 K": [624, 426, 228, 57], "600 K": [689, 491, 293, 109], "900 K": [730, 531, 334, 143]}, "b": {"300 K": [610, 412, 216, 65], "600 K": [688, 490, 293, 112], "900 K": [726, 528, 330, 136]}, "c": {"300 K": [614, 416, 220, 60], "600 K": [684, 486, 289, 104], "900 K": [731, 533, 336, 150]}}, "conductivity_over_relaxation_time_1e18_per_ohm_m_s": {"300 K": [0.017, 0.17, 1.7, 14], "600 K": [0.015, 0.15, 1.5, 13], "900 K": [0.013, 0.13, 1.3, 11]}, "conductivity_over_relaxation_time_by_axis_1e18_per_ohm_m_s": {"a": {"300 K": [0.015, 0.15, 1.5, 14], "600 K": [0.014, 0.14, 1.4, 12], "900 K": [0.012, 0.12, 1.2, 10]}, "b": {"300 K": [0.03, 0.3, 2.9, 25], "600 K": [0.026, 0.26, 2.6, 22], "900 K": [0.022, 0.22, 2.2, 19]}, "c": {"300 K": [0.0051, 0.051, 0.5, 4.3], "600 K": [0.0044, 0.044, 0.44, 3.7], "900 K": [0.0038, 0.038, 0.37, 3.2]}}, "fermi_level_below_the_valence_band_top_eV": {"300 K": [-0.13, -0.07, 0.0, 0.13], "600 K": [-0.31, -0.19, -0.06, 0.11], "900 K": [-0.5, -0.32, -0.14, 0.08]}, "conductivity_mass_in_electron_masses": {"300 K": [1.7, 1.7, 1.7, 2.0], "600 K": [1.9, 1.9, 1.9, 2.2], "900 K": [2.2, 2.2, 2.2, 2.6]}, "seebeck_mass_in_electron_masses": {"300 K": [2.6, 2.6, 2.5, 2.1], "600 K": [2.3, 2.3, 2.2, 2.0], "900 K": [2.0, 2.0, 2.0, 1.8]}, "highest_power_factor_over_relaxation_time_1e10_W_per_m_K2_s": {"300 K": 8.8, "600 K": 18, "900 K": 23}, "doping_at_that_power_factor_per_cm3": {"300 K": 2e+20, "600 K": 5e+20, "900 K": 6e+20}, "seebeck_coefficient_at_that_power_factor_microvolt_per_K": {"300 K": 162, "600 K": 167, "900 K": 180}, "gap_of_these_bands_eV": 3.42}, "structure": {"cell": {"a": 8.911, "b": 4.275, "c": 14.072}, "sites": [["Tl", "4c", 0.0601, 0.25, 0.1704], ["Hg", "4c", 0.3268, 0.25, 0.95], ["Cl", "4c", 0.2201, 0.25, 0.7909], ["Cl", "4c", 0.3441, 0.25, 0.5134], ["Cl", "4c", 0.4594, 0.25, 0.1044]], "relaxed_in": "r²SCAN+rVV10", "starting_structure": "a calculated one from the Materials Project"}, "ground_state": {"method": "r²SCAN+rVV10", "program": "dft", "energy_above_hull_meV_per_atom": 0, "magnetic_order": "none"}, "notes_on_the_results": {"notes": ["The bands are r²SCAN's, corrected by a fit to HSE06's own levels at 35 k-points. Near the edges the fit misses a point that is left out of it by about 4 meV, on average.", "The bands have a gap of 3.42 eV, against a gap of 2.75 eV in r²SCAN with spin–orbit coupling.", "The sums count the calculated bands' states within 1.2 eV of the band edges, with BoltzTraP2's limit on the Fermi function's argument (fd._FD_XMAX) set to 60. For the second set, our script finds the mean squared velocity at each energy in bins of 0.005 meV, on up to eight randomly shifted k-meshes.", "BoltzTraP2 interpolated the bands from 468 k-points that symmetry leaves distinct, and misses further points near the edges by about 1 meV. The crystal's lattice planes lie up to 14.1 Å apart, so each k-point near a band edge was put on a line of 16 across the zone, at right angles to those planes. As a check, the sums were repeated with lines of half as many, and with a Fourier series that is smoother from one line to the next, each time with other random shifts. That changes the given tables of Seebeck coefficients and conductivities by 5% or less, with a coefficient's size taken as at least 86 μV/K and at most 500."]}, "run_times": {"this_property": ["r²SCAN single point, 2 runs (20 atoms): 16 s (16 k-points) and 35 s (72 k-points) on 4 vCPUs (AMD EPYC).", "r²SCAN single point with band energies (20 atoms, 16 k-points, bands at 60 k-points): 21 s on 16 vCPUs (AMD EPYC).", "r²SCAN single point with band energies, 2 runs (20 atoms, 16 k-points): 20 s (bands at 9 k-points) and 25 s (bands at 17 k-points) on 4 vCPUs (AMD EPYC).", "r²SCAN+SOC single point with band energies, 5 runs (20 atoms, 16 k-points): from 15 s (bands at 5 k-points) to 75 s (bands at 44 k-points) on 16 vCPUs, summing to 3.3 min.", "Gaussian-process model of a hybrid's correction to the bands, 3 runs: 1 s each on 4 vCPUs (Intel Xeon), summing to 3 s.", "HSE06+SOC single point with band energies, 4 runs (20 atoms, 8 k-points, light settings): from 2.1 min (bands at 6 k-points) to 3.4 min (bands at 9 k-points) on 32 vCPUs (Intel Xeon), summing to 11 min.", "r²SCAN+SOC single point with band energies, 6 runs (20 atoms, 16 k-points): from 89 s to 3.8 min (both of those: bands at 62 k-points) on 16 vCPUs (Intel Xeon), summing to 13 min.", "BoltzTraP2, band interpolation and Boltzmann transport, 3 runs (20 atoms, 16 bands): from 9 s (248 irreducible k-points) to 20 s (468 irreducible k-points) on 4 vCPUs (AMD EPYC), summing to 48 s.", "Together these used 11 vCPU-hours."]}}